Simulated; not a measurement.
{"formula": "CrRhSbO6", "space_group": "P4_2nm", "property": "Mössbauer parameters", "of": {"nucleus": "121Sb"}, "method": {"name": "r²SCAN", "program": "dft", "known_error": "In our tests its isomer shifts missed 16 measured ones by 0.5 mm/s on average, and its quadrupole couplings missed 83 measured ones of various elements, three of them Sb's, by 10% in the median."}, "notes": ["The parameters are for atoms at rest. Velocities are for the γ ray of 37.13 keV. They are calculated without the U, on the structure and in the magnetic order that r²SCAN+U gave. The coupling is eQVzz, for the ground level's tabulated quadrupole moment Q of −543 mb (Stone, IAEA, INDC(NDS)-0833, 2021).", "The hyperfine field rests on the calculated magnetic order, leaves out its orbital and dipolar parts, and isn't given as a value. At Sb in Pd₂MnSb it was 15% too large (Phys. Rev. C 13, OSTI 7362589).", "The isomer shift is against InSb, from the density at the nucleus by a straight line that is fitted to the measured shifts of 16 sites. In our tests that line put InSb itself at +0.47 mm/s, and not at zero. How well it ranks similar crystals hasn't been tested.", "Spin–orbit coupling is left out, which can move the gradients at and beside Sb. In our tests it moved some heavy elements' by next to nothing, and Bi's in Bi₂Se₃ by over half.", "The gradients are those of the magnetic state, whose order, uneven filling of the orbitals or slight distortion can give a site a gradient or an asymmetry that the structure's symmetry forbids.", "The remaining notes are on the crystal's structure and ground state.", "The magnetic orders were compared without spin–orbit coupling, which is strong on Rh, and can change which is lowest.", "r²SCAN+U can choose the wrong magnetic order, or give one to a crystal that really has none."], "caution": "The crystal's structure or ground state is in some doubt; see the notes after the results.", "structure": {"cell": {"a": 4.557, "c": 9.227}, "sites": [["Cr", "2a", 0, 0, 0], ["Rh", "2a", 0, 0, 0.3339], ["Sb", "2a", 0, 0, 0.6668], ["O", "4c", 0.1927, 0.1927, 0.1641], ["O", "4c", 0.1962, 0.1962, 0.5011], ["O", "4c", 0.1945, 0.1945, 0.8354]], "relaxed_in": "r²SCAN+U (U = 1 eV on Cr)", "starting_structure": "a calculated one from the Alexandria database"}, "values": {"sites": {"Sb": {"isomer_shift_mm_per_s": 7.39, "quadrupole_coupling_mm_per_s": -2.64, "Vzz_1e21_V_per_m2": 6.03, "asymmetry": 0.41, "Vzz_axis": "at right angles to c", "contact_hyperfine_field_T": null}}}, "ground_state": {"method": "r²SCAN+U", "program": "dft", "energy_above_hull_meV_per_atom": 24, "magnetic_order": "ferrimagnetic"}, "notes_on_the_results": {"notes": ["At Sb the calculation gives a contact hyperfine field of +27.8 T, counted as positive along the crystal's net spin moment.", "By Löwdin's projections, Sb's valence shell holds 1.02 s and 1.74 p electrons, of which the p orbital along the axis of Vzz holds 0.57 electrons, and the two across it 0.59 each on average. These counts move charge from anions to cations, so they compare only between sites with like neighbours, and to about 0.03 electron. In our tests an imbalance of under 0.2 electron followed the gradient poorly. In a few test crystals an s electron was worth about −19 mm/s of shift, and a p electron +1.", "The remaining notes are on the crystal's structure and ground state.", "The electrons with a U may settle in several states, and this is the lowest that a search found in this cell.", "The crystal has moments on Rh, which has no U, and in our tests on such compounds so narrow a gap in r²SCAN+U was typically a seventh of HSE06's."]}, "run_times": {"this_property": ["r²SCAN single point, 3 runs (18 atoms, spin-polarised): from 26 s to 70 s (both of those: 192 k-points) on 4 vCPUs, summing to 2.1 min.", "r²SCAN single point with electric field gradients (18 atoms, 192 k-points, spin-polarised): 56 s on 4 vCPUs (Intel Xeon).", "Together these used 12 vCPU-minutes."]}}